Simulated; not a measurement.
{"title": "SiH₄(g) + H* → SiH₃* + H₂(g), at a surface Sn atom next to Ge on H-covered Ge(001)-2×1", "sort": "exchange with a surface group", "process": "epitaxy on Ge from the vapour, or its doping, pretreatment or contamination", "equation": "SiH₄(g) + H* → SiH₃* + H₂(g)", "surface": "H-covered Ge(001)-2×1: rows of dimers, eight to a cell. Each dangling bond bears H. The site is the two atoms of one dimer (Sn and Ge), which each bear H. The step takes place at the first of those two atoms. In the equation, * marks a group on the surface.", "molecules": ["silane"], "series": [{"series": "exchange with a surface group, as the site's atoms change (reaction: SiH₄(g) + H* → SiH₃* + H₂(g); crystal: Ge; face: (001)-2×1; cover of the other sites: H)", "what_changes": "the site's atoms", "here": "at a surface Sn atom next to Ge"}, {"series": "exchange with a surface group, as the reaction changes (crystal: Ge; face: (001)-2×1; cover of the other sites: H; at a surface Sn atom next to Ge)", "what_changes": "the reaction", "here": "SiH₄(g) + H* → SiH₃* + H₂(g)"}], "method": {"slab": "The slab has 7 atomic layers, and was built at the bulk's r²SCAN+rVV10 lattice constants. Its lowest two layers are held, as is the underside's ending of H. The top's reconstruction and cover were chosen, and weren't tested against others. For this record DFT relaxed all but the 64 held atoms of the slab's 160 (SnGe₁₁₁H₄₈), in a periodic cell of 16.00 by 16.00 Å at 90° (2.56 nm²) that is 30 Å high.", "dft": "Plane-wave PAW DFT in our DFT code, with a cutoff of 510 eV (around which the plane waves fade out), the single k-point (0.25, 0.25), Gaussian smearing of 0.02 eV and a dipole correction. Each gas is one molecule in a box, at the same cutoff. Structures were converged on r²SCAN+rVV10's own forces, to 0.03 eV/Å unless a doubt says otherwise, by our optimiser, in which a learned potential only chooses the next point. Each energy is then a single point with a search for lower electronic states, magnetic ones included. The values in HSE06-D3(BJ), rev-vdW-DF2, RPBE and ωB97M-V are such single points on r²SCAN+rVV10's structures, and not those methods' own minima or saddles. RPBE has no dispersion term, so can put a state that dispersion binds, as it does a large adsorbed molecule, far too high.", "search": "Paths were searched with the potential PET-MAD (PET-MAD-S 1.6, learned from r²SCAN without spin), with D3(BJ) added. From 2 choices of reacting atoms it relaxed 109 poses with the bonds half made, tried to climb from 18 of them to saddles, and drove the bonds from 26 other starts, and found 2 paths, repeats included. The choices were of these sorts: the two bonds swap partners; the molecule's Si atom gives one of its own H atoms to the leaving group, and takes the surface's. 2 of the lowest paths were then tried in DFT. The record gives one that runs downhill from the gas if there is one, and otherwise the lowest, preferring those without side reactions. Each saddle has a negative curvature in DFT, and was followed down on both sides. A lower path, or another reaction altogether, may exist. Any barrier between the gas and the path's start wasn't searched for in DFT.", "clusters": "A value “on a cluster” is the slab's in ωB97M-V, plus the named method's less ωB97M-V's on H14Ge3SiSn, which is cut from each structure around the reacting atoms, with H on its 8 cut bonds. A gas is its own cluster. Those runs are our DFT code's, all-electron and scalar-relativistic, with the functionals in x2c-TZVPPall with added diffuse functions, and with no counterpoise correction. CCSD(T) is on restricted Hartree–Fock orbitals, with a frozen core and frozen natural orbitals, in x2c-TZVPPall, and MP2 adds the step to x2c-QZVPPall with diffuse functions, without extrapolating. Whatever the cluster leaves out, such as most of a molecule's binding by dispersion, stays the hybrid's. As a test of the cut, the change from r²SCAN+rVV10 to ωB97M-V in the barrier differs by 0.01 eV between cluster and slab, or 0% of that value.", "zero_point_terms": "They are harmonic, from the vibrations of 11 atoms at and around the reacting bonds, with all the others held. Each is for r²SCAN+rVV10's own states, and needn't suit a method whose value is between others.", "warnings": "The optimiser's points go through the program's interface for dynamics, which can warn of a trajectory's energy whenever the search jumps to an unrelated structure. A real change of electronic state at a given structure shows against its single point, and is then listed as a doubt."}, "known_errors": ["This sort of step hasn't been checked against measurements. Where 17 of our saddles' energies from the gas were set against experiments, mostly for small molecules on silicon and metals, r²SCAN+rVV10 was off by 0.38 eV on average (70% of their mean size), and too low in 16. On the same structures the error was 0.30 eV (55%) in rev-vdW-DF2, 0.28 eV (51%) in RPBE.", "In 94 random steps of this kind, a second search with two to four times the tries found a path more than 0.1 eV lower, or one with no barrier, in 6, where barriers averaged 1.0 eV. Six slower ones hadn't ended, and neither search can find a mechanism that wasn't among its routes.", "On our structures, mostly of non-metals, VASP's single points repeated 133 of r²SCAN+rVV10's barriers to 0.008 eV on average (1% of their mean size), and 159 reaction energies to 0.012 eV (1%). A finer k-mesh moved such values by under 0.01 eV on average (under 1%), and by 0.17 eV at most.", "Energies are electronic ones, extrapolated to no smearing, with no zero-point, thermal or entropy terms and no spin–orbit coupling. They hold for this slab and coverage, and the slab's size wasn't varied for this case."], "doubts": ["Some of these results are doubtful; see the notes after them."], "reacting_bonds": {"site_and_mechanism": "the molecule's Si atom gives one of its own H atoms to the leaving group, and takes the surface's", "bonds_to_form": ["Si161–Sn11", "Si161–H159", "H163–H162"], "bonds_to_break": ["Si161–H162", "Si161–H163", "Sn11–H159"]}, "outcome": "One saddle was found on the path.", "values": [{"quantity": "barrier"}, {"quantity": "saddle's energy from the gas"}, {"quantity": "reverse barrier"}, {"quantity": "largest rise"}, {"quantity": "adsorption energy", "definition": "The energy of the adsorbed complex less that of the reactants apart. It's negative where the gas binds, before it reacts. Only places near the reacting sites were searched.", "eV": {"r²SCAN+rVV10": -0.2, "CCSD(T) on a cluster": -0.26, "HSE06-D3(BJ)": -0.3, "rev-vdW-DF2": -0.19, "RPBE": 0.15, "ωB97M-V": -0.26}, "agreement": "The slab's 4 methods with dispersion agree on the sign, and span 0.11 eV, or 55% of r²SCAN+rVV10's value. RPBE, without dispersion, has the opposite sign to r²SCAN+rVV10.", "zero_point_term_to_add_eV": {"r²SCAN+rVV10": 0.04}}, {"quantity": "reaction energy", "definition": "The energy of the products apart less that of the reactants apart. It's negative where the step releases energy. The surface after was relaxed from this path's end, and may not be in its lowest form.", "eV": {"r²SCAN+rVV10": -0.34, "CCSD(T) on a cluster": -0.31, "HSE06-D3(BJ)": -0.42, "rev-vdW-DF2": -0.38, "RPBE": -0.22, "ωB97M-V": -0.27}, "agreement": "The slab's 4 methods with dispersion agree on the sign, and span 0.15 eV, or 44% of r²SCAN+rVV10's value. RPBE, without dispersion, has the same sign as r²SCAN+rVV10.", "zero_point_term_to_add_eV": {"r²SCAN+rVV10": -0.08}}, {"quantity": "reaction energy before anything leaves", "definition": "The energy of the path's end less that of the reactants apart.", "eV": {"r²SCAN+rVV10": -0.39, "CCSD(T) on a cluster": -0.38, "HSE06-D3(BJ)": -0.5, "rev-vdW-DF2": -0.42, "RPBE": -0.17, "ωB97M-V": -0.34}, "agreement": "The slab's 4 methods with dispersion agree on the sign, and span 0.16 eV, or 41% of r²SCAN+rVV10's value. RPBE, without dispersion, has the same sign as r²SCAN+rVV10.", "zero_point_term_to_add_eV": {"r²SCAN+rVV10": -0.03}}, {"quantity": "desorption energy of what leaves", "definition": "The energy of the products apart less that of the path's end. It includes the surface's relaxation afterwards, and no barrier to it was searched for.", "eV": {"r²SCAN+rVV10": 0.05, "CCSD(T) on a cluster": 0.07, "HSE06-D3(BJ)": 0.08, "rev-vdW-DF2": 0.05, "RPBE": -0.05, "ωB97M-V": 0.08}, "agreement": "The slab's 4 methods with dispersion agree on the sign, and span 0.03 eV. RPBE, without dispersion, has the opposite sign to r²SCAN+rVV10.", "zero_point_term_to_add_eV": {"r²SCAN+rVV10": -0.05}}], "states": {"about": "All of these are r²SCAN+rVV10's, unless a key names another method. An atom's number is its place in the cell, and a bonded neighbour is any atom within about 1.3 times the sum of the covalent radii, which at a saddle can be a mere contact. Energies count from the surface before the step, with any arriving gas far away. An imaginary wavenumber is from DFT's curvature along a direction that the optimiser's model gave, so its size is a lower limit. Stiff vibrations are the harmonic ones above 1300 cm⁻¹, of the atoms around the reacting bonds alone. Bader's charges are left out where their basins were doubtful, and on a slab with covalent bonds between like atoms, where their signs can mislead. Löwdin's are on another scale, and are too positive by the electrons that their orbitals miss, as their mean shows. A slab's gap and edges are those of the whole thin slab at its k-points, surface states and underside included, so they aren't the material's own. Those points omit Γ, so they can overstate even the slab's gap, and serve only to compare states. Where a molecule has no bound empty level, its LUMO is a state of its box. The dipole is the whole cell's, and is positive where its positive end is on top.", "in_order": [{"state": "the surface before the step", "is": "a minimum", "lengths_Å": {"Sn11–H159": 1.72}, "stiff_vibrations_per_cm": [1851, 2051], "bonded_neighbours_Å": {"Sn11": "H159 1.72, Ge23 2.61, Ge27 2.61, Ge12 2.67", "H159": "Sn11 1.72"}, "loewdin_charges_e": {"Sn11": 0.34, "H159": -0.07, "mean of all atoms": 0.03}, "gap_eV": {"r²SCAN+rVV10": 1.78, "HSE06-D3(BJ)": 2.17}, "band_edges_from_the_vacuum_eV": {"r²SCAN+rVV10": {"highest_filled": -5.12, "lowest_empty": -3.34}, "HSE06-D3(BJ)": {"highest_filled": -5.29, "lowest_empty": -3.12}}, "dipole_e_Å": 0.19}, {"state": "the arriving gas", "is": "a molecule of SiH₄", "lengths_Å": {"H163–H162": 2.42, "Si161–H162": 1.48, "Si161–H163": 1.48}, "stiff_vibrations_per_cm": [2237, 2242, 2243, 2244], "bonded_neighbours_Å": {"Si161": "H164 1.48, H163 1.48, H162 1.48, H165 1.48", "H162": "Si161 1.48", "H163": "Si161 1.48"}, "loewdin_charges_e": {"Si161": 0.56, "H162": -0.08, "H163": -0.08, "mean of all atoms": 0.05}, "homo_lumo_gap_eV": {"r²SCAN+rVV10": 8.81, "HSE06-D3(BJ)": 9.0}}, {"state": "the adsorbed complex", "is": "a minimum off the path, the lowest that was found with the gas whole, which may lie at another site", "energy_eV": -0.2, "lengths_Å": {"H163–H162": 2.42, "Si161–H162": 1.48, "Si161–H163": 1.48, "Si161–H159": 3.01, "Si161–H154": 3.1}, "stiff_vibrations_per_cm": [1852, 2052, 2212, 2231, 2235, 2241], "bonded_neighbours_Å": {"H154": "Ge10 1.54", "H159": "Sn11 1.72", "Si161": "H162 1.48, H165 1.48, H163 1.48, H164 1.49", "H162": "Si161 1.48", "H163": "Si161 1.48"}, "loewdin_charges_e": {"H154": -0.03, "H159": -0.09, "Si161": 0.53, "H162": -0.07, "H163": -0.07, "mean of all atoms": 0.03}, "gap_eV": {"r²SCAN+rVV10": 1.78, "HSE06-D3(BJ)": 2.17}, "dipole_e_Å": 0.2}, {"state": "the path's start", "is": "a minimum", "energy_eV": -0.15, "lengths_Å": {"Si161–Sn11": 4.17, "Si161–H159": 3.22, "H163–H162": 2.42, "Si161–H162": 1.48, "Si161–H163": 1.48, "Sn11–H159": 1.72}}, {"state": "the saddle", "is": "a saddle", "energy_eV": 2.18, "lengths_Å": {"Si161–Sn11": 3.74, "Si161–H159": 2.92, "H163–H162": 1.15, "Si161–H162": 1.52, "Si161–H163": 1.65, "Sn11–H159": 1.73}, "angles_deg": {"H162–Si161–Sn11": 135, "H163–Si161–Sn11": 175, "H159–Sn11–Si161": 49, "H162–Si161–H159": 162, "H163–Si161–H159": 156, "Sn11–H159–Si161": 104, "Si161–H162–H163": 75, "Si161–H163–H162": 63}, "imaginary_wavenumber_per_cm": 1059, "stiff_vibrations_per_cm": [1667, 1822, 2055, 2129, 2209, 2232], "bonded_neighbours_Å": {"Sn11": "H159 1.73, Ge27 2.61, Ge23 2.62, Ge12 2.67", "H159": "Sn11 1.73", "Si161": "H165 1.48, H164 1.48, H162 1.52, H163 1.65", "H162": "Si161 1.52", "H163": "Si161 1.65"}, "loewdin_charges_e": {"Sn11": 0.33, "H159": -0.09, "Si161": 0.14, "H162": 0.08, "H163": 0.11, "mean of all atoms": 0.03}, "gap_eV": {"r²SCAN+rVV10": 1.77, "HSE06-D3(BJ)": 2.16}, "dipole_e_Å": 0.23}, {"state": "the path's end", "is": "a minimum", "energy_eV": -0.39, "lengths_Å": {"Si161–Sn11": 2.58, "Si161–H159": 1.49, "H163–H162": 0.74, "Si161–H162": 3.49, "Si161–H163": 3.33, "Sn11–H159": 3.36}, "stiff_vibrations_per_cm": [2047, 2202, 2217, 2222, 4397], "bonded_neighbours_Å": {"Sn11": "Si161 2.58, Ge27 2.62, Ge23 2.62, Ge12 2.68", "H159": "Si161 1.49", "Si161": "H165 1.48, H164 1.48, H159 1.49, Sn11 2.58", "H162": "H163 0.74", "H163": "H162 0.74"}, "loewdin_charges_e": {"Sn11": 0.21, "H159": -0.06, "Si161": 0.36, "H162": 0.03, "H163": 0.04, "mean of all atoms": 0.03}, "gap_eV": {"r²SCAN+rVV10": 1.78, "HSE06-D3(BJ)": 2.17}, "dipole_e_Å": 0.25}, {"state": "the surface after the step", "is": "a minimum", "lengths_Å": {"Si161–Sn11": 2.58, "Si161–H159": 1.49, "Sn11–H159": 3.36}, "stiff_vibrations_per_cm": [2047, 2204, 2218, 2222], "bonded_neighbours_Å": {"Sn11": "Si161 2.58, Ge27 2.62, Ge23 2.62, Ge12 2.68", "H159": "Si161 1.49", "Si161": "H164 1.48, H165 1.48, H159 1.49, Sn11 2.58"}, "loewdin_charges_e": {"Sn11": 0.21, "H159": -0.06, "Si161": 0.37, "mean of all atoms": 0.03}, "gap_eV": {"r²SCAN+rVV10": 1.78, "HSE06-D3(BJ)": 2.17}, "band_edges_from_the_vacuum_eV": {"r²SCAN+rVV10": {"highest_filled": -5.09, "lowest_empty": -3.31}, "HSE06-D3(BJ)": {"highest_filled": -5.26, "lowest_empty": -3.1}}, "dipole_e_Å": 0.24}, {"state": "the leaving gas", "is": "a molecule of H₂", "lengths_Å": {"H163–H162": 0.74}, "stiff_vibrations_per_cm": [4429], "bonded_neighbours_Å": {"H162": "H163 0.74", "H163": "H162 0.74"}, "loewdin_charges_e": {"H162": 0.04, "H163": 0.04, "mean of all atoms": 0.04}, "homo_lumo_gap_eV": {"r²SCAN+rVV10": 10.91, "HSE06-D3(BJ)": 11.49}}]}, "structures": {"about": "Positions in Å of the reacting groups and the atoms that hold them, with the vacuum along +z. The slab is periodic in its plane, so two bonded atoms may be printed a cell apart. The minima and saddles are r²SCAN+rVV10's.", "the path's start": "Sn11 8.73 8.01 15.54; Ge12 11.39 8.01 15.39; Ge23 8.09 5.93 14.09; Ge27 8.09 10.07 14.07; H159 8.11 8.03 17.15; Si161 9.83 6.14 19.10; H162 10.16 5.91 17.67; H163 10.64 5.21 19.93; H164 10.15 7.54 19.45; H165 8.39 5.88 19.31", "the saddle": "Sn11 8.73 8.01 15.54; Ge12 11.40 8.01 15.40; Ge23 8.09 5.93 14.10; Ge27 8.09 10.07 14.07; H159 8.10 8.08 17.14; Si161 9.80 6.26 18.67; H162 10.85 5.22 19.02; H163 10.40 5.55 20.03; H164 10.21 7.52 19.36; H165 8.51 5.77 19.21", "the path's end": "Sn11 8.70 8.01 15.57; Ge12 11.37 8.00 15.39; Ge23 8.09 5.94 14.08; Ge27 8.10 10.06 14.06; H159 6.46 9.03 17.84; Si161 7.62 8.10 17.90; H162 10.00 5.58 18.29; H163 10.27 6.21 18.59; H164 8.58 8.60 18.92; H165 7.14 6.75 18.30"}, "notes_on_the_results": {"doubts": ["Another proposed path, which might be lower, came to nothing in DFT. It reacted in another way first."]}, "run_times": ["relaxations with the learned potential PET-MAD and D3(BJ) (160 atoms): 27 s on 8 vCPUs (AMD EPYC).", "search for the step's paths with the learned potential PET-MAD and D3(BJ) (165 atoms): 7,517 s on 16 vCPUs (Intel Xeon).", "r²SCAN+rVV10 relaxation in our DFT code, with the learned potential PET-MAD choosing the steps, 4 runs (160 to 165 atoms): 110 to 249 s each on 16 vCPUs (AMD EPYC, Intel Xeon).", "r²SCAN+rVV10 single point in our DFT code, with a search for lower electronic states, 7 runs (160 to 165 atoms): 254 to 818 s each on 16 vCPUs (AMD EPYC, Intel Xeon).", "r²SCAN+rVV10 relaxation of a molecule in our DFT code, with the learned potential PET-MAD choosing the steps, 2 runs (2 to 5 atoms): 19 to 38 s each on 8 vCPUs (AMD EPYC, Intel Xeon).", "r²SCAN+rVV10 single point of a molecule in our DFT code, with a search for lower electronic states, 2 runs (2 to 5 atoms): 20 to 26 s each on 8 vCPUs (AMD EPYC, Intel Xeon).", "r²SCAN+rVV10 search for saddles and their ends in our DFT code, with the learned potential PET-MAD choosing the steps (165 atoms): 5,202 s on 16 vCPUs (Intel Xeon).", "rev-vdW-DF2 single point of a molecule in our DFT code, with a search for lower electronic states, 2 runs (2 to 5 atoms): 10 to 11 s each on 8 vCPUs (AMD EPYC, AMD EPYC 9755).", "RPBE single point of a molecule in our DFT code, with a search for lower electronic states, 2 runs (2 to 5 atoms): 6 to 14 s each on 8 vCPUs (AMD EPYC, Intel Xeon).", "HSE06-D3(BJ) single point of a molecule in our DFT code, with a search for lower electronic states, 2 runs (2 to 5 atoms): 15 to 29 s each on 8 vCPUs (AMD EPYC, Intel Xeon).", "ωB97M-V single point of a molecule in our DFT code, with a search for lower electronic states, 2 runs (2 to 5 atoms): 37 to 44 s each on 8 vCPUs (AMD EPYC, AMD EPYC 9755).", "rev-vdW-DF2 single point in our DFT code, with a search for lower electronic states (160 atoms): 808 s on 16 vCPUs (Intel Xeon).", "RPBE single point in our DFT code, with a search for lower electronic states (160 atoms): 200 s on 16 vCPUs (AMD EPYC).", "HSE06-D3(BJ) single point in our DFT code, with a search for lower electronic states (160 atoms): 50 s on one H100.", "ωB97M-V single point in our DFT code, with a search for lower electronic states (160 atoms): 140 s on one H100.", "rev-vdW-DF2 single points on 4 structures in our DFT code, with a search for lower electronic states (165 atoms): 1,890 s on 16 vCPUs (Intel Xeon).", "RPBE single points on 4 structures in our DFT code, with a search for lower electronic states (165 atoms): 1,509 s on 16 vCPUs (Intel Xeon).", "HSE06-D3(BJ) single points on 4 structures in our DFT code, with a search for lower electronic states (165 atoms): 6,361 s on 32 vCPUs (Intel Xeon).", "ωB97M-V single points on 4 structures in our DFT code, with a search for lower electronic states (165 atoms): 562 s on one H100.", "r²SCAN+rVV10 force constants by finite differences in our DFT code, 5 runs (160 to 165 atoms): 1,840 to 9,005 s each on 16 vCPUs (AMD EPYC, Intel Xeon).", "r²SCAN+rVV10 force constants by finite differences in our DFT code, 2 runs (2 to 5 atoms): 48 to 64 s each on 8 vCPUs (AMD EPYC, Intel Xeon).", "single points of a molecule or a capped cluster in HSE06-D3(BJ), ωB97M-V, r²SCAN+rVV10, in a triple-zeta basis, in our DFT code, 7 runs (2 to 19 atoms): 3 to 80 s each on 8 vCPUs (AMD EPYC, Intel Xeon).", "CCSD(T) of a molecule or a capped cluster in a triple-zeta basis, with MP2 in a quadruple-zeta one, in our DFT code, 5 runs (14 to 19 atoms): 56 to 276 s each on 16 vCPUs (AMD EPYC, Intel Xeon).", "CCSD(T) of a molecule or a capped cluster in a triple-zeta basis, with MP2 in a quadruple-zeta one, in our DFT code, 2 runs (2 to 5 atoms): 4 to 6 s each on 8 vCPUs (AMD EPYC, Intel Xeon)."]}